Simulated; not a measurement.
{"formula": "MnSnOCl2", "space_group": "Cmcm", "property": "Mössbauer parameters", "of": {"nucleus": "119Sn"}, "method": {"name": "r²SCAN+rVV10", "program": "dft", "known_error": "In our tests its isomer shifts missed 27 measured ones by 0.12 mm/s on average, and its splittings were typically a quarter off, and too large for tin(II)."}, "notes": ["The parameters are for atoms at rest. Velocities are for the γ ray of 23.87 keV. They are calculated without the U, on the structure and in the magnetic order that r²SCAN+U+rVV10 gave. The splitting has the sign of eQVzz, for the excited level's tabulated quadrupole moment Q of −132 mb (Stone, IAEA, INDC(NDS)-0833, 2021).", "The hyperfine field rests on the calculated magnetic order, leaves out its orbital and dipolar parts, and isn't given as a value. At Sb in Pd₂MnSb it was 15% too large (Phys. Rev. C 13, OSTI 7362589).", "The isomer shift is against CaSnO₃ or SnO₂, from the density at the nucleus by a straight line that is fitted to the measured shifts of 27 sites. How well it ranks similar crystals hasn't been tested.", "Spin–orbit coupling is left out, which can move the gradients at and beside Sn. In our tests it moved some heavy elements' by next to nothing, and Bi's in Bi₂Se₃ by over half.", "The gradients are those of the magnetic state, whose order, uneven filling of the orbitals or slight distortion can give a site a gradient or an asymmetry that the structure's symmetry forbids.", "The remaining notes are on the crystal's structure and ground state.", "In our tests on five chlorides and bromides, the gap in r²SCAN with a U was up to 1.5 eV too narrow.", "r²SCAN+U+rVV10 can choose the wrong magnetic order, or give one to a crystal that really has none."], "structure": {"cell": {"a": 3.485, "b": 13.85, "c": 8.502}, "sites": [["Mn", "4a", 0, 0, 0], ["Sn", "4c", 0, 0.336, 0.25], ["O", "4c", 0, 0.9335, 0.25], ["Cl", "8f", 0, 0.3774, 0.5649]], "relaxed_in": "r²SCAN+U+rVV10 (U = 1.7 eV on Mn)", "starting_structure": "a calculated one from the Alexandria database"}, "values": {"sites": {"Sn": {"isomer_shift_mm_per_s": 3.38, "quadrupole_splitting_mm_per_s": -1.57, "Vzz_1e21_V_per_m2": 17.2, "asymmetry": 0.8, "Vzz_axis": "along c", "contact_hyperfine_field_T": null}}}, "ground_state": {"method": "r²SCAN+U+rVV10", "program": "dft", "energy_above_hull_meV_per_atom": 110, "magnetic_order": "antiferromagnetic"}, "notes_on_the_results": {"notes": ["At Sn the calculation gives a contact hyperfine field of zero.", "By Löwdin's projections, Sn's valence shell holds 1.78 s and 1.49 p electrons, of which the p orbital along the axis of Vzz holds 0.44 electrons, and the two across it 0.53 each on average. These counts move charge from anions to cations, so they compare only between sites with like neighbours, and to about 0.03 electron. In our tests an imbalance of under 0.2 electron followed the gradient poorly. In a few test crystals an s electron was worth about +3.6 mm/s of shift, and a p electron −0.4."]}, "run_times": {"this_property": ["r²SCAN+rVV10 single point, 2 runs (20 atoms, spin-polarised): 10 s (24 k-points) and 18 s (108 k-points) on 16 vCPUs (Intel Xeon).", "r²SCAN+rVV10 single point with electric field gradients (20 atoms, 108 k-points, spin-polarised): 51 s on 16 vCPUs (Intel Xeon).", "r²SCAN+rVV10 single point (20 atoms, 108 k-points, spin-polarised): 69 s on 16 vCPUs (Intel Xeon).", "Together these used 39 vCPU-minutes."]}}